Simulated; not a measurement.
{"formula": "Y8SnGe5", "space_group": "I-4", "property": "electric field gradients and quadrupole couplings", "method": {"name": "r²SCAN", "program": "dft", "known_error": "In our tests on 74 crystals, 83 quadrupole couplings of various elements lay typically 10% from the measured ones, and within 25% four times in five, though small ones can be far off."}, "notes": ["The gradients are for atoms at rest. Vzz is the tensor's principal value of largest size. A coupling is the size of eQVzz/h, for the isotope's tabulated quadrupole moment Q (Stone, IAEA, INDC(NDS)-0833, 2021). A site's number counts its element's sites in the structure's order.", "Spin–orbit coupling is left out, which can move the gradients at and beside Sn. In our tests it moved some heavy elements' by next to nothing, and Bi's in Bi₂Se₃ by over half."], "caution": "Some of these results are doubtful; see the notes after them.", "structure": {"cell": {"a": 8.949, "c": 8.886}, "sites": [["Y", "8g", 0.0632, 0.1875, 0.3127], ["Y", "8g", 0.0682, 0.3235, 0.9379], ["Sn", "2a", 0, 0, 0], ["Ge", "2c", 0, 0.5, 0.25], ["Ge", "8g", 0.1263, 0.2508, 0.6254]], "relaxed_in": "r²SCAN", "starting_structure": "a calculated one from the Alexandria database"}, "values": {"sites": {"Y1": {"Vzz_1e21_V_per_m2": -1.49, "asymmetry": 0.48}, "Y2": {"Vzz_1e21_V_per_m2": 1.54, "asymmetry": 0.68}, "Sn": {"Vzz_1e21_V_per_m2": 7.57, "asymmetry": 0.0}, "Ge1": {"Vzz_1e21_V_per_m2": 6.64, "asymmetry": 0.0, "Vzz_axis": "along c", "isotope": "73Ge", "quadrupole_coupling_size_MHz": 31.5, "highest_NQR_line_MHz": 5.25}, "Ge2": {"Vzz_1e21_V_per_m2": 6.67, "asymmetry": 0.26, "Vzz_axis": "at right angles to c", "isotope": "73Ge", "quadrupole_coupling_size_MHz": 31.6, "highest_NQR_line_MHz": 5.24}}}, "ground_state": {"method": "r²SCAN", "program": "dft", "energy_above_hull_meV_per_atom": 12, "magnetic_order": "none"}, "notes_on_the_results": {"notes": ["By Löwdin's projections, Ge1's p orbital along the axis of Vzz holds 1.09 electrons, and the two across it 1.16 each on average; Ge2's p orbital along the axis of Vzz holds 1.09 electrons, and the two across it 1.15 each on average. These counts move charge from anions to cations, so they compare only between sites with like neighbours, and to about 0.03 electron. In our tests an imbalance of under 0.2 electron followed the gradient poorly.", "At Y1, Y2 and Sn, a coarser mesh of k-points may change the gradient by up to a quarter, or by 0.04 × 10²¹ V/m² where it is small."]}, "run_times": {"this_property": ["r²SCAN single point with electric field gradients, 2 runs (14 atoms): 13 s (256 k-points) and 24 s (500 k-points) on 16 vCPUs (AMD EPYC).", "r²SCAN single point (14 atoms, 256 k-points): 25 s on 16 vCPUs (AMD EPYC).", "Together these used 17 vCPU-minutes."]}}